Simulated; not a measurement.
{"formula": "TaMn2Ni9", "space_group": "P4/mmm", "property": "orbital make-up of the electronic states", "method": {"name": "r²SCAN, with Löwdin's projections of the states", "program": "our DFT code", "known_error": "In our tests on 61 crystals, our DFT code and VASP agreed within 0.05 eV on a centre and 1 point on a share nine times in ten, but another choice of orbitals often changes a share by 10 to 60% of itself, and typically moves a centre by 0.1 eV, or by 0.3 for an early metal's d and 0.7 for a metal's p."}, "notes": ["Our DFT code projects the states on free atoms' orbitals, made orthogonal by Löwdin's method, and our own script averages over energy, so counts and shares are approximate.", "A shell's centre is the mean energy of the middle 80% of its filled states, over all its element's atoms, and its marks are the means around their 10% and 90% points. Its count includes its share of the bonds, so a formally empty shell has one too.", "Energies are from the Fermi level, and states are counted down to −12 eV, or −17 for Ta 5d. A shell may have gaps between its marks, so its centre is a mean and needn't be a level. Weight in a distant band can pull a mark far out, and the centre too.", "Densities of states are of both spins, and are converged to about 5%, except beside narrow peaks and in dips. Those at the Fermi level are averaged over about 0.1 eV, so beside a steep edge they take in its tail.", "The rest of the states lies in shells that aren't named, such as most elements' outer s, or in no orbital, as between the atoms. Most metals' empty p shells aren't projected on, so their neighbours' counts and shares take in part of that weight.", "These states are calculated without spin–orbit coupling, which would split Ta 5d.", "The remaining notes are on the crystal's structure and ground state.", "r²SCAN can give a metal moments that are too large, or that the real one lacks, and can choose the wrong order."], "caution": "The crystal's structure or ground state is in some doubt; see the notes after the results.", "values": {"filled_shells": {"Ta 5d": {"electrons_per_atom": 4.1, "centre_eV": -3.68, "lower_mark_eV": -5.5, "upper_mark_eV": -1.2}, "Mn 3d": {"electrons_per_atom": 5.7, "centre_eV": -2.66, "lower_mark_eV": -4.7, "upper_mark_eV": -0.9}, "Ni 3d": {"electrons_per_atom": 8.8, "centre_eV": -2.24, "lower_mark_eV": -4.1, "upper_mark_eV": -0.9}}, "states_at_the_fermi_level_per_eV_per_atom": 0.5, "mean_states_per_eV_per_atom_in_ranges_from_the_fermi_level": {"−1.5 to 0 eV": 1.61, "−0.3 to 0 eV": 0.53, "0 to 0.3 eV": 0.57, "0 to 1.5 eV": 0.6}, "shares_at_the_fermi_level_percent": {"Ni 3d": 73, "Ta 5d": 6, "Mn 3d": 6, "the rest": 15}, "states_at_the_fermi_level_per_eV_per_atom_of_its_element": {"Ta 5d": 0.37, "Mn 3d": 0.17, "Ni 3d": 0.49}}, "structure": {"cell": {"a": 3.587, "c": 10.727}, "sites": [["Ta", "1a", 0, 0, 0], ["Mn", "2g", 0, 0, 0.3386], ["Ni", "1c", 0.5, 0.5, 0], ["Ni", "2e", 0, 0.5, 0.5], ["Ni", "2h", 0.5, 0.5, 0.3337], ["Ni", "4i", 0, 0.5, 0.1696]], "relaxed_in": "r²SCAN", "starting_structure": "a calculated one from the Alexandria database"}, "ground_state": {"method": "r²SCAN", "program": "our DFT code", "energy_above_hull_meV_per_atom": 11, "magnetic_order": "ferromagnetic", "kind_of_order_is_decided_in_this_method": false}, "notes_on_the_results": {"notes": ["Within 1.5 eV of the Fermi level the density of states, per eV and atom and averaged over about 0.1 eV, is highest (2.60) at −1.30 eV. Within 1.5 eV of the Fermi level it is lowest (0.29) at +0.45 eV.", "The remaining notes are on the crystal's structure and ground state.", "The magnetic order is undecided, since the lowest states are too close to rank with confidence."]}, "run_times": {"this_property": ["Our DFT code, r²SCAN single point with density of states (12 atoms, 400 k-points, 1,944-point k-mesh for the density of states, spin-polarised): 67 s on 16 vCPUs (AMD EPYC)."]}}